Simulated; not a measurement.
{"formula": "VMoP", "space_group": "Pnma", "property": "electric field gradients and quadrupole couplings", "method": {"name": "r²SCAN", "program": "dft", "known_error": "In our tests on 74 crystals, 83 quadrupole couplings of various elements lay typically 10% from the measured ones, and within 25% four times in five, though small ones can be far off."}, "notes": ["The gradients are for atoms at rest. Vzz is the tensor's principal value of largest size. A coupling is the size of eQVzz/h, for the isotope's tabulated quadrupole moment Q (Stone, IAEA, INDC(NDS)-0833, 2021)."], "caution": "Some of these results are doubtful; see the notes after them.", "structure": {"cell": {"a": 6.511, "b": 3.247, "c": 7.488}, "sites": [["V", "4c", 0.1366, 0.25, 0.0582], ["Mo", "4c", 0.028, 0.25, 0.6557], ["P", "4c", 0.2644, 0.25, 0.3544]], "relaxed_in": "r²SCAN", "starting_structure": "a calculated one from the Alexandria database"}, "values": {"sites": {"V": {"Vzz_1e21_V_per_m2": -1.58, "asymmetry": 0.05, "Vzz_axis": "at 75° to its shortest bond (to P)", "isotope": "51V", "quadrupole_coupling_size_MHz": 1.99, "highest_NQR_line_MHz": 0.426}, "Mo": {"Vzz_1e21_V_per_m2": -4.04, "asymmetry": 0.01, "isotope": "95Mo", "quadrupole_coupling_size_MHz": 2.15, "highest_NQR_line_MHz": 0.644}, "P": {"Vzz_1e21_V_per_m2": 3.55, "asymmetry": 0.26}}}, "ground_state": {"method": "r²SCAN", "program": "dft", "energy_above_hull_meV_per_atom": 32, "magnetic_order": "none"}, "notes_on_the_results": {"notes": ["Among the atoms of V, Vzz lies along 2 different directions.", "By Löwdin's projections, V's d orbitals hold 4.13 electrons, and dxy + dx²−y² − (dxz + dyz)/2 − dz² is −0.06, with z along the axis of Vzz. These counts move charge from anions to cations, so they compare only between sites with like neighbours, and to about 0.03 electron. A positive imbalance makes Vzz more positive, but uneven p orbitals, which aren't counted, often outweigh it.", "At Mo and P, a coarser mesh of k-points may change the gradient by up to a quarter, or by 0.04 × 10²¹ V/m² where it is small."]}, "run_times": {"this_property": ["r²SCAN single point with electric field gradients (12 atoms, 1,176 k-points): 13 s on 16 vCPUs (AMD EPYC).", "r²SCAN single point with electric field gradients (12 atoms, 550 k-points): 20 s on 4 vCPUs (AMD EPYC).", "r²SCAN single point (12 atoms, 550 k-points): 34 s on 4 vCPUs (AMD EPYC).", "Together these used 7.1 vCPU-minutes."]}}